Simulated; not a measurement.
{"formula": "Ca3Cu2Si4", "space_group": "C2/m", "property": "Bader charges", "method": {"name": "r²SCAN, with Bader's analysis of the density", "program": "our DFT code", "known_error": "In our tests on over 100 crystals, our DFT code's and VASP's mean charges of an element differed by 0.01 e in the median, and by about 0.3 e at most, in perchlorates, where our DFT code's match a calculation with all the electrons."}, "notes": ["A Bader charge is not an oxidation state: in a salt it's usually smaller, and in an alloy it also counts how the atoms share the space.", "Our own script averages the atoms' charges, and gives any maximum of the density on a bond between two like atoms of a non-metal or metalloid to those atoms.", "Electrons between the atoms, as in an electride, count as an atom's unless the density has a maximum there."], "caution": "The crystal's structure or ground state is in some doubt; see the notes after the results.", "structure": {"cell": {"a": 11.198, "b": 3.959, "c": 8.268, "beta": 97.42}, "sites": [["Ca", "2a", 0, 0, 0], ["Ca", "4i", 0.3353, 0, 0.3367], ["Cu", "4i", 0.3904, 0, 0.7211], ["Si", "4i", 0.0548, 0, 0.3884], ["Si", "4i", 0.2812, 0, 0.9364]], "relaxed_in": "r²SCAN", "starting_structure": "a calculated one from the Alexandria database"}, "values": {"mean_charges_e": {"Ca": 1.41, "Cu": -0.66, "Si": -0.73}, "mean_basin_volumes_Å3": {"Ca": 14.0, "Cu": 20.1, "Si": 24.9}}, "ground_state": {"method": "r²SCAN", "program": "our DFT code", "energy_above_hull_meV_per_atom": 5, "magnetic_order": "none"}, "notes_on_the_results": {"notes": ["The remaining notes are on the crystal's structure and ground state.", "The crystal's relaxation moved far from the starting structure."]}, "run_times": {"this_property": ["Our DFT code, r²SCAN single point with Bader charges (9 atoms, 540 k-points): 11 s on 16 vCPUs (AMD EPYC)."]}}